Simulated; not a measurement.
{"step": "SiI2* → SiI* + I*", "face": "PtSi(011)", "about": "Part of a network of reactions for the thermal atomic layer deposition of PtSi on itself. The slab was cut from the crystal at rev-vdW-DF2's lattice (a = 5.657, b = 3.626, c = 5.967 Å), and is 8.2 Å thick, with its lowest 50% of atoms held and Si outermost. In rev-vdW-DF2 it had the lowest surface energy of 37 endings of 9 low-index faces that aren't polar, each in its smallest cell, at chemical potentials midway between those of the film's equilibria with its two neighbouring solids. In rev-vdW-DF2's tests of this slab with Cl, CO and an adatom, a finer k-mesh than the energies' moved an energy of adsorption by up to 0.02 eV (1.4%), and more held layers by 0.11 eV (9.7%), where the percentages are of those energies' mean size.", "method": "Plane-wave PAW DFT in our DFT code. rev-vdW-DF2 made the structures and vibrations, from starts that learned potentials proposed, and r²SCAN+rVV10, optB88-vdW and RPBE are single points on those structures. optB88-vdW is close kin to rev-vdW-DF2, so their agreement shows little, and RPBE has no dispersion, so it binds large fragments too weakly. A star marks what is adsorbed. Each fragment is alone in its cell on a clean face, where a film that grows is crowded and rough. Energies are electronic, with no zero-point energy unless they say so. The slab is Pt48Si48, with its lowest 48 atoms held, in a cell of 1.58 nm² by 25 Å, with a dipole correction. Its k-mesh is 2×2 shifted for structures and 2×2 shifted for energies, which are extrapolated from a Gaussian smearing of 0.2 eV. Each energy had a search for lower electronic states. rev-vdW-DF2's also tested for a magnet, and the other methods have spin only where it found one. Wavenumbers are with the slab held still, so by the reduced mass the stretch of a bond to one of its atoms is too low, by up to about half where that atom is much the lighter. Reactants and products are each at their lowest found, and apart, from runs that aren't among those timed here. Free molecules and solids were relaxed in rev-vdW-DF2 too, in cells and meshes of their own, and each method has one cutoff for them and the slab. Atoms count as bonded within 1.22 times the sum of their covalent radii plus 0.1 Å, and hollows of different stacking aren't told apart.", "search": "The learned potential PET-MAD began 18 scans and 40 guesses with the bonds half made, and refined the lowest, which it also tried at 24 other places. Another learned potential climbed from 32 copies of the lowest tops. DFT tried 4 of the lowest paths, and a lower one may exist. Moves between sites and conformers are taken to be faster than the step. One calculator jumped between all these structures, which is the likely cause of any warning on its trajectory's energy.", "known_errors": ["Against 15 barriers of small molecules on Ru, Rh, Ir and NiAl, derived from measurements (three are those of functionals that match molecular beams, one of them RPBE), the mean absolute error was 0.41 eV (46% of the mean size) in rev-vdW-DF2, 0.50 (55%) in r²SCAN+rVV10, 0.35 (39%) in optB88-vdW and 0.16 (18%) in RPBE. On average rev-vdW-DF2 put the 7 from the gas 0.56 eV (77%) too low, the 5 splittings on the surface 0.29 eV (31%) too low and the 3 recombinations 0.28 eV (22%) too high. In rev-vdW-DF2, 29 differences between them of over 0.2 eV (0.87 on average) were 58% off, and 86% had the right sign. So rev-vdW-DF2 missed our pass mark (0.2 eV and 25%, with differences under 50% off and 85% right in sign). RPBE met it. Trends between faces are barely tested. No measured case had a halogen, a precursor or a large ligand, or was on Mo or a silicide.", "A random 162 steps were searched again on PET-MAD alone, about three times as hard and from another seed. In rev-vdW-DF2 its top was over 0.1 eV lower (about 14% of a typical barrier) in 24, and that much higher in 11. Only 10 of the lower ones were converged saddles that lead to the products, and those were at most 0.5 eV lower.", "As a test of the program alone, VASP made r²SCAN+rVV10 single points on the same structures for 1099 steps of smaller fragments without spin. Its barriers differed from our DFT code's by a mean 0.004 eV (0.6% of their mean size), and by at most 0.03."], "outcome": "The top is a saddle that was converged on DFT's forces, with a negative curvature along its mode. DFT relaxations from its two sides gave the structures before and after it. Those could stop at 0.05 eV/Å, so either may be a shelf and no true minimum.", "top_above_the_reactants_eV": {"rev-vdW-DF2": 0.04, "r²SCAN+rVV10": 0.03, "optB88-vdW": 0.07, "RPBE": -0.02, "range": "0.09 eV, of values near zero (0.04 eV without RPBE)"}, "top_above_the_free_molecule_eV": {"rev-vdW-DF2": -2.28, "r²SCAN+rVV10": -2.58, "optB88-vdW": -2.25, "RPBE": -1.38, "range": "1.20 eV, 57% of their mean size (0.33 eV without RPBE)", "signs": "agree"}, "reaction_energy_eV": {"rev-vdW-DF2": -0.51, "r²SCAN+rVV10": -0.65, "optB88-vdW": -0.48, "RPBE": -0.61, "range": "0.17 eV, 30% of their mean size (0.17 eV without RPBE)", "signs": "agree"}, "rates": {"about": "By transition-state theory, at kT/h over the highest in free energy of the top and the two sides, with no tunnelling, diffusion or count of equivalent paths. Where two fragments meet, a constant is per site, and is to be multiplied by both coverages. The adsorbate's atoms vibrate harmonically on a rigid slab, with imaginary modes and those under 50 cm⁻¹ raised to that, which understates the entropy of what is loosely bound.", "°C": [200, 300, 400], "forward": {"rev-vdW-DF2_zero_point_change_to_the_top_eV": -0.01, "rev-vdW-DF2_prefactor_over_the_top_at_300_°C_per_s": "2.3e+12", "log10_rate_constant_per_s": {"rev-vdW-DF2": [12.1, 12.1, 12.2], "r²SCAN+rVV10": [12.2, 12.2, 12.2], "optB88-vdW": [11.7, 11.9, 11.9], "RPBE": [12.7, 12.6, 12.6], "range": [1.0, 0.7, 0.7], "range_without_RPBE": [0.5, 0.3, 0.3]}}, "backward": {"rev-vdW-DF2_zero_point_change_to_the_top_eV": -0.01, "rev-vdW-DF2_prefactor_over_the_top_at_300_°C_per_s": "3.1e+12", "log10_rate_constant_per_s": {"rev-vdW-DF2": [6.8, 7.8, 8.5], "r²SCAN+rVV10": [5.4, 6.6, 7.5], "optB88-vdW": [6.8, 7.8, 8.5], "RPBE": [6.3, 7.4, 8.2], "range": [1.4, 1.2, 1.0], "range_without_RPBE": [1.4, 1.2, 1.0]}}, "from_the_gas": {"about": "Of an ideal gas that is trapped at every collision, and then either leaves or takes this step, on 15 sites a nm².", "collisions_per_site_and_s_at_10_Pa": [4800.0, 4400.0, 4000.0], "log10_chance_per_collision": {"rev-vdW-DF2": [0.0, 0.0, 0.0], "r²SCAN+rVV10": [0.0, 0.0, 0.0], "optB88-vdW": [0.0, 0.0, 0.0], "RPBE": [0.0, 0.0, 0.0], "range": [0.0, 0.0, 0.0], "range_without_RPBE": [0.0, 0.0, 0.0]}}}, "in_rev-vdW-DF2": {"apart": {"SiI2*": "Si to 2 Pt and 1 Si", "I*": "I to 1 Si", "SiI*": "Si to 2 Pt and 1 Si"}, "along_the_path": {"before": {"eV_against_the_top_on_the_structures_mesh": 0.0, "parting_Si2–I3_Å": 2.68, "bonded": "Si to 2 Pt and 1 Si; I to 1 Si"}, "top": {"eV_against_the_top_on_the_structures_mesh": 0.0, "parting_Si2–I3_Å": 2.93, "bonded": "Si to 2 Pt and 1 Si; I to 1 Si"}, "after": {"eV_against_the_top_on_the_structures_mesh": -0.51, "parting_Si2–I3_Å": 4.54, "bonded": "Si to 2 Pt and 1 Si; I to 1 Si"}}, "at_the_top": {"bonds_to_the_slab_Å": {"Si2–Si(s)": [2.42], "Si2–Pt(s)": [2.46, 2.83], "I3–Si(s)": [2.68]}, "own_bonds_Å": {"I1–Si2": 2.52, "Si2–I3": 2.93}, "bader_charge_e": 0.06, "bader_charges_e": {"I1": -0.4, "Si2": 0.76, "I3": -0.29}, "work_function_eV": {"clean": 5.07, "with_it": 5.08}, "d_band_centre_of_the_bonded_atoms_when_clean_eV": -3.4, "largest_move_of_a_slab_atom_Å": 0.34, "wavenumbers_cm-1": "16i 24 34 45 71 94 164 282 334", "structure_Å": "I1 0.00 0.00 3.22; Si2 -0.11 1.27 1.04; I3 -0.36 3.89 2.31; Pt(s) -0.38 2.76 -1.36; Pt(s) 1.62 0.75 -0.63; Si(s) -2.25 1.49 -0.05; Si(s) -1.10 4.81 -0.09"}}, "notes": ["No barrier was sought between the gas and its adsorbed state."], "run_times": ["a search for a fragment's poses with the learned potential PET-MAD (99 atoms): 625 s on 16 vCPUs (Intel Xeon).", "a search for a step's saddles with the learned potential PET-MAD (99 atoms): 557 s on 16 vCPUs (AMD EPYC).", "rev-vdW-DF2 search for a saddle and its ends in our DFT code, with the learned potential PET-MAD choosing the steps, 2 runs (99 atoms): 784 to 959 s each on 16 vCPUs (AMD EPYC, Intel Xeon).", "rev-vdW-DF2 relaxation of a slab in our DFT code (96 atoms): 43 s on 16 vCPUs (AMD EPYC).", "rev-vdW-DF2 single point on a slab in our DFT code, with a search for lower electronic states, 3 runs (96 to 99 atoms): 25 to 295 s each on 16 vCPUs (AMD EPYC).", "r²SCAN+rVV10 single point on a slab in our DFT code, with a search for lower electronic states, 2 runs (96 to 99 atoms): 137 to 540 s each on 16 vCPUs (AMD EPYC, Intel Xeon).", "optB88-vdW single point on a slab in our DFT code, with a search for lower electronic states, 2 runs (96 to 99 atoms): 42 to 165 s each on 16 vCPUs (AMD EPYC, Intel Xeon).", "RPBE single point on a slab in our DFT code, with a search for lower electronic states, 2 runs (96 to 99 atoms): 25 to 39 s each on 16 vCPUs (AMD EPYC).", "searches for saddles and their ends with a learned potential, and not DFT (99 atoms): 16 s on one shared H100.", "rev-vdW-DF2 force constants of an adsorbate by finite differences in our DFT code (99 atoms): 693 s on 16 vCPUs (Intel Xeon)."]}